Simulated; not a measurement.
{"formula": "MgI2", "space_group": "P-3m1", "property": "the cohesive energy", "method": {"name": "diffusion Monte Carlo on cohesion, starting from the crystal as relaxed in r²SCAN+rVV10", "program": "QMCPACK 4.4.0; Quantum ESPRESSO 7.5", "as_run": ["QMCPACK calculated the energy by diffusion Monte Carlo, with the nodes of LDA's orbitals, for the structure that r²SCAN+rVV10 relaxed, and moved no atom."], "by_quantity": ["cohesive energy: diffusion Monte Carlo"], "in_general": "Fixed-node diffusion Monte Carlo on LDA's orbitals with ccECP pseudopotentials, extrapolated from two supercells and two time steps, without vibrations or spin–orbit coupling. In our tests this set-up missed twelve simple crystals' measurements without zero-point energy (Goldzak et al., 2022) by 0.05 eV per atom on average and 0.12 at most. r²SCAN's average was 0.06. This set-up missed some compounds of Ti or later groups' metals by up to 0.8. Quantum ESPRESSO gives the crystal's orbitals and size corrections, and QMCPACK its energy. The free atoms are QMCPACK's on PySCF's orbitals, or PySCF's alone for H, Li, Be, Na and Mg. Our own scripts extrapolate the energies.", "caveats": ["The error is that of the walks' statistics and of the extrapolation from two supercells to an endless crystal, with an allowance for the fixed nodes and the pseudopotentials. That allowance, 0.06 eV per atom, mostly cancels between two forms of one formula. But a run scatters by about 0.02, or about its statistical error where that is larger, and such scatter doesn't cancel."]}, "notes": ["QMCPACK calculated the energy by diffusion Monte Carlo, with the nodes of LDA's orbitals, for the structure that r²SCAN+rVV10 relaxed, and moved no atom.", "The error is that of the walks' statistics and of the extrapolation from two supercells to an endless crystal, with an allowance for the fixed nodes and the pseudopotentials. That allowance, 0.06 eV per atom, mostly cancels between two forms of one formula. But a run scatters by about 0.02, or about its statistical error where that is larger, and such scatter doesn't cancel. The statistical error is a chosen aim, which longer walks would lower."], "caution": "Some of these results are doubtful; see the notes after them.", "structure": {"cell": {"a": 4.154, "c": 6.881}, "sites": [["Mg", "1a", 0, 0, 0], ["I", "2d", "1/3", "2/3", 0.2425]], "relaxed_in": "r²SCAN+rVV10", "starting_structure": "a measured one from the Crystallography Open Database"}, "values": {"cohesive_energy_by_diffusion_Monte_Carlo_in_eV_per_atom": 2.68, "correction_by_diffusion_Monte_Carlo_to_the_cohesive_energy_in_eV_per_atom": -0.12}, "notes_on_the_results": {"notes": ["Cohesive energy by diffusion Monte Carlo: 2.68 ± 0.07 eV per atom, from free atoms with the same pseudopotentials, without zero-point motion.", "r²SCAN+rVV10 itself gives 2.80 eV per atom, so the correction by diffusion Monte Carlo is −0.12 ± 0.07.", "The walks were in supercells of 12 and 48 atoms at a time step of 0.025 Ha⁻¹, and in the smaller at 0.05 too. Their cohesive energies were first corrected in LDA, by −0.003 and −0.004 eV per atom for their k-points, and by −0.394 and −0.098 for their size, after Kwee, Zhang and Krakauer (2008). The extrapolation to an endless crystal then changes the larger's by +0.006, and that to no time step by −0.008. The walks' statistics alone give an error of 0.012. Spin–orbit coupling, which is left out, lowers the free atoms by about 0.21 eV per atom, by measured or calculated levels, so the cohesive energy of MgI₂ is too high by up to about that much, here and in a functional alike. In our tests this set-up bound four binary compounds of Mg or Al too weakly, by 0.05 to 0.12 eV per atom, so the cohesive energy of MgI₂ may be too low by about that much."], "on_the_method": {"caveats": ["Spin–orbit coupling, which is left out, lowers the free atoms by about 0.21 eV per atom, by measured or calculated levels, so the cohesive energy of MgI₂ is too high by up to about that much, here and in a functional alike. In our tests this set-up bound four binary compounds of Mg or Al too weakly, by 0.05 to 0.12 eV per atom, so the cohesive energy of MgI₂ may be too low by about that much."], "uncertainty_of_the_calculation": {"cohesive energy": "0.07 eV per atom"}}}, "run_times": {"this_calculation": ["Quantum ESPRESSO, LDA ground states without and with the KZK finite-size correction (3 atoms, 144 k-points, 110 Ry cutoff): 17 s on 16 vCPUs (AMD EPYC)."]}}